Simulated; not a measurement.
{"formula": "TiSeS", "space_group": "R3m", "property": "relaxed structure and formation energy", "method": {"name": "r²SCAN+rVV10", "program": "dft", "known_error": "On layered crystals in our tests, it missed measured formation enthalpies by 0.08 eV per atom and volumes by 1.9% on average. Its competing phases and elements may have used any of our builds. Put on one zero, their energies agreed within 0.13 meV per atom in nine of ten, but about one magnetic run in fifty ended in another state."}, "notes": ["A learned potential took the relaxation's first steps, and DFT finished it. No distortion of lower symmetry was looked for, except any that an order of spins or orbitals brings, so the crystal may be unstable against one.", "The hull is built from a list of measured and predicted phases of these elements, in the same method. Most of those were relaxed by a learned potential and then loosely by DFT, which in a few left the potential's cell as it was.", "In our tests the cohesive energies of 22 transition metals missed by 0.4 eV per atom on average, and a compound carries its elements' errors in proportion.", "The states at the Fermi level are averaged over about 0.1 eV.", "The formation energy is relative to ω-Ti (lower in r²SCAN+rVV10 than its usual form), trigonal Se and orthorhombic S₈."], "structure": {"cell": {"a": 3.476, "c": 18.347}, "sites": [["Ti", "3a", 0, 0, 0], ["Se", "3a", 0, 0, 0.2465], ["S", "3a", 0, 0, 0.7393]], "relaxed_in": "r²SCAN+rVV10", "before_relaxation": {"source": "a calculated one from the Open Quantum Materials Database", "space_group": "R3m", "cell": {"a": 3.46, "c": 19.031}, "sites": [["Ti", "3a", 0, 0, 0], ["Se", "3a", 0, 0, 0.2475], ["S", "3a", 0, 0, 0.7379]]}}, "values": {"formation_energy_eV_per_atom": -1.404, "energy_above_hull_meV_per_atom": 9, "cohesive_energy_eV_per_atom": 4.97, "band_gap_eV": 0.0, "states_at_fermi_level_per_eV_per_atom": 0.13, "unenhanced_sommerfeld_coefficient_mJ_per_K2_per_mol_of_atoms": 0.3, "density_g_per_cm3": 4.12, "volume_Å3_per_atom": 21.33, "magnetic_order": "none", "dimensions_of_bonding": 2, "is_polar": true, "nearest_neighbours_Å": {"Ti–S": 2.41, "Ti–Se": 2.56}, "neighbours": {"Ti": "3 S at 2.41 Å and 3 Se at 2.56 Å [TiS₃Se₃ octahedron, angles 85 to 92°]", "Se": "3 Ti at 2.56 Å", "S": "3 Ti at 2.41 Å"}, "shortest_distances_of_other_pairs_Å": {"Ti–Ti": 3.48}, "lowest_mixture_of_other_formulas": [{"formula": "Ti3Se2S4", "space_group": "P3m1", "share_of_atoms": 0.75, "formation_energy_eV_per_atom": -1.446, "structure_is_from": "the Materials Project"}, {"formula": "TiSe2", "space_group": "P-3m1", "share_of_atoms": 0.25, "formation_energy_eV_per_atom": -1.304, "structure_is_from": "the Materials Project"}], "energy_above_that_mixture_meV_per_atom": 6}, "notes_on_the_results": {"notes": ["Through its 3 Se and 3 S, Ti shares edges with 6 Ti.", "The strongest bonds, judged by their lengths, form layers, and the shortest contact between those is Se–S at 3.77 Å.", "The crystal lies 9 meV per atom above another structure of this formula, one from the Materials Project in space group P3m1. That structure has a formation energy of −1.413 eV per atom and 20.7 Å³ per atom, and is listed with 3 atoms in its primitive cell. On its own mesh of k-points, that structure's gap is zero in r²SCAN+rVV10.", "No lower state came from starting with parallel spins.", "It has no gap, as the valence and conduction bands overlap, by at least 0.23 eV."]}, "run_times": {"relaxation_and_ground_state": ["The learned potential PET-MAD, first guess at the structure, which DFT may not use (3 atoms): 25 s on 4 vCPUs (AMD EPYC).", "r²SCAN+rVV10 single point, 4 runs (3 atoms): from 6 s (196 k-points, spin-polarised) to 9 s (500 k-points, spin-polarised, light settings) on 4 vCPUs (AMD EPYC), summing to 28 s.", "r²SCAN+rVV10 relaxation (3 atoms, 578 k-points, 7 steps): 15 s on 4 vCPUs (AMD EPYC).", "r²SCAN+rVV10 relaxation (3 atoms, 4,000 k-points, 4 steps): 11 s on 16 vCPUs (AMD EPYC).", "r²SCAN+rVV10 single point with band energies, 2 runs (3 atoms, 864 k-points): 7 s (bands at 8 k-points) and 11 s (bands at 396 k-points) on 4 vCPUs (AMD EPYC).", "r²SCAN+rVV10 single point with band energies (3 atoms, 864 k-points, bands at 1,258 k-points): 9 s on 16 vCPUs (AMD EPYC).", "Together these used 11 vCPU-minutes."]}}